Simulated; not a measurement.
{"formula": "PbAlO(BO3)", "space_group": "Pnma", "property": "the elastic constants, and the bulk, shear and Young's moduli", "method": {"name": "small strains, starting from the crystal as relaxed in LDA", "program": "our DFT code", "run_in": "LDA", "as_run": ["Our DFT code strained the relaxed crystal, in LDA."], "by_quantity": ["bulk modulus: LDA, Hill's mean"], "in_general": "The cell is strained slightly along each independent direction, its atoms are relaxed, and the elastic constants are read from the stresses, in the ground state's own method and magnetic order. The moduli are Hill's means for a dense polycrystal at 0 K. They say how a perfect crystal gives at first, and nothing of when it yields or breaks. Our DFT code, VASP or ABINIT gives the forces and stresses, and our own scripts fit the constants to them. Outside our DFT code they also relax the atoms, and they correct VASP's stress for its cutoff."}, "notes": ["Our DFT code strained the relaxed crystal, in LDA."], "caution": "Some of these results are doubtful; see the notes after them.", "values": {"bulk_modulus_in_GPa": 89, "shear_modulus_in_GPa": 51, "Young's_modulus_in_GPa": 130}, "structure": {"cell": {"a": 6.804, "b": 5.693, "c": 8.025}, "sites": [["Pb", "4c", 0.0539, 0.25, 0.362], ["Al", "4a", 0, 0, 0], ["B", "4c", 0.2721, 0.25, 0.7584], ["O", "4c", 0.1673, 0.25, 0.9043], ["O", "4c", 0.3956, 0.25, 0.3903], ["O", "8d", 0.1728, 0.5422, 0.1851]], "relaxed_in": "LDA", "starting_structure": "a measured one from the Crystallography Open Database"}, "notes_on_the_results": {"notes": ["Elastic constants in GPa (atoms relaxed under strains of about 1%, x along a and y in the plane of a and b): C₁₁ = 89.7, C₁₂ = 37.8, C₁₃ = 95.6, C₂₂ = 245, C₂₃ = 77.1, C₃₃ = 162, C₄₄ = 95.0, C₅₅ = 81.6, C₆₆ = 61.4.", "A polycrystal, by Hill's mean: bulk modulus 89.2 GPa, shear modulus 51.5 GPa, Young's modulus 130 GPa, Poisson's ratio 0.26. The crystal is so anisotropic that the mean is only a rough guide, since Reuss's and Voigt's bounds put the shear modulus between 36.3 and 66.7 GPa."]}, "run_times": {"this_calculation": ["Our DFT code, LDA relaxation in a fixed cell for the elastic constants, 7 runs (28 atoms, 72 k-points): from 11 s (2 steps) to 24 s (5 steps) on 16 vCPUs, summing to 2.0 min."]}}